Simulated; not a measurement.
{"formula": "Ba2Ni2Rh", "space_group": "R-3m", "property": "surface energy and work function", "of": {"face": "(0 0 0 1)", "termination": "Ba, with Ni at 2.13 Å beneath it as cut"}, "method": {"name": "r²SCAN+rVV10 on a slab", "program": "dft", "known_error": "In our r²SCAN tests on four faces of Fe and Ni, work functions were 0.25 to 1.0 eV too low, and Fe's mean surface energy matched measurement; other magnets' are untested."}, "notes": ["The slab was started in the crystal's magnetic order, and no other was tried at the face.", "The surface stress is rough: in our test on one face of a metal, it went from 0.8 to 1.9 N/m with the mesh and the thickness.", "Layers, chains or molecules can stay where the learned potential left them, with forces under the limit, so the outer atoms' moves are unsure.", "The cut breaks no bond between nearest neighbours.", "The slab is bare and stoichiometric. A learned potential (PET-OMat) chose its cut and starting positions, from which r²SCAN+rVV10 relaxed it. A reconstruction may have been missed, and no other thickness was tried."], "caution": "The crystal's structure or ground state is in some doubt; see the notes after the results.", "values": {"surface_energy_J_per_m2": 0.34, "cleavage_energy_meV_per_A2": 42.6, "work_function_eV": 2.82, "tensile_surface_stress_averaged_over_directions_N_per_m": -0.3, "outer_atoms_move_out_from_slab_middle_A": {"Ba": -0.03}}, "structure": {"cell": {"a": 4.243, "c": 27.148}, "sites": [["Ba", "6c", 0, 0, 0.4233], ["Ni", "6c", 0, 0, 0.3218], ["Rh", "3a", 0, 0, 0]], "relaxed_in": "r²SCAN+rVV10", "starting_structure": "a calculated one from the Alexandria database", "slab": {"atoms": 10, "thickness_A": 18.1, "surface_cell": {"a": 4.24, "b": 4.24, "gamma": 120.0}}}, "ground_state": {"method": "r²SCAN+rVV10", "program": "dft", "energy_above_hull_meV_per_atom": 18, "magnetic_order": "ferromagnetic", "kind_of_order_is_decided_in_this_method": false}, "notes_on_the_results": {"notes": ["The remaining notes are on the crystal's structure and ground state.", "The magnetic order is undecided, since no order with opposed spins was tried. DFT often gives a metal weak moments that the real one lacks, so this one's may not be real."]}, "run_times": {"this_property": ["The learned potential PET-OMat, first guess at the structure, which DFT may not use (5 atoms): 9 s on 4 vCPUs (AMD EPYC).", "The learned potential PET-OMat, screening and relaxations of candidate slabs (at most 96 atoms, 13 faces): 1.9 min on 16 vCPUs (AMD EPYC).", "r²SCAN+rVV10 relaxation in a fixed cell (10 atoms, 81 k-points, spin-polarised, cell with vacuum, 4 steps): 11 s on 16 vCPUs (AMD EPYC).", "r²SCAN+rVV10 single point, 2 runs (spin-polarised): 23 s (5 atoms, 1,352 k-points) and 33 s (10 atoms, 169 k-points, cell with vacuum) on 16 vCPUs.", "Together these used 49 vCPU-minutes."]}}